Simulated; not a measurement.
{"formula": "As2Se3", "space_group": "P-3m1", "property": "band gap", "method": {"name": "HSE06, without phonons or spin–orbit coupling, but for the values that name the coupling", "program": "dft"}, "notes": ["In our tests on 16 gaps under 4 eV, HSE06 with the coupling was 0.2 eV narrower than measured on average, and it can be 1 eV narrower in an ionic crystal."], "values": {"band_gap_eV": 0.89, "gap_type": "direct", "valence_top_at": "Γ", "conduction_bottom_at": "Γ", "least_direct_gap_eV": 0.89, "band_gap_with_spin_orbit_eV": 0.82}, "measured": ["Measured on As2Se3 (amorphous): optical gap 1.8 eV (bulk glass).", "Measured on As2Se3 (amorphous): optical gap 1.75 eV (approximate).", "Measured on As2Se3 (amorphous): optical gap 1.76 eV (Tauc plot).", "Measured on As2Se3 (phase not stated): smallest direct gap 2.2 eV (single crystal, optical absorption and photoconduction).", "Measured on As2Se3 (phase not stated): smallest direct gap 2.0 eV (single crystal, 300 K, optical absorption)."], "structure": {"cell": {"a": 3.764, "c": 9.514}, "sites": [["As", "2d", "1/3", "2/3", 0.1845], ["Se", "1a", 0, 0, 0], ["Se", "2d", "1/3", "2/3", 0.6623]], "relaxed_in": "r²SCAN+rVV10", "starting_structure": "a calculated one from the Alexandria database"}, "ground_state": {"method": "r²SCAN+rVV10", "program": "dft", "energy_above_hull_meV_per_atom": 39, "band_gap_eV": 0.66, "magnetic_order": "none"}, "notes_on_the_results": {"notes": ["The gap with spin–orbit coupling is HSE06's, less the 0.07 eV that the coupling takes from the gap in r²SCAN on this structure.", "The remaining notes are on the crystal's structure and ground state.", "The crystal lies 39 meV per atom above another structure of this formula, a measured one (COD 9011471) in space group P2_1/c."], "on_the_method": {"known_error": "In our tests on 27 semiconductors to which it gave under 1 eV, HSE06 missed the measured gap by 0.2 eV on average."}}, "run_times": {"this_property": ["HSE06 single point with band energies (5 atoms, 144 k-points, bands at 6 k-points): 17 s on 16 vCPUs (AMD EPYC).", "r²SCAN single point, 2 runs (5 atoms): 4 s (400 k-points) and 6 s (72 k-points) on 4 vCPUs.", "r²SCAN single point with band energies, 4 runs (5 atoms, 243 k-points): from 4 s (bands at 15 k-points) to 7 s (bands at 139 k-points) on 4 vCPUs (AMD EPYC), summing to 21 s.", "r²SCAN+SOC single point with band energies (5 atoms, 144 k-points, with a search for the band edges over many further k-points): 6 s on 16 vCPUs (AMD EPYC).", "Together these used 8.2 vCPU-minutes.", "Of these, the runs added for a study of the band edges with spin–orbit coupling (methods run: r²SCAN, r²SCAN+SOC) used 3.7 vCPU-minutes.", "A calculation may also rest on runs that weren't added for it."]}}